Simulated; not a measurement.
{"formula": "HfAs2", "space_group": "Pnma", "property": "vacancy", "of": {"defect": "Hf vacancy", "charge": 0}, "method": {"name": "r²SCAN supercell, relaxed in a fixed cell", "program": "dft", "known_error": "In 25 pure metals the vacancy's energy was 0.3 eV from the measured one on average and up to 1.1 eV off; no alloy or metallic compound was checked, and of magnetic compounds only two oxides, whose O vacancies were 0.3 and 0.9 eV too high."}, "notes": ["The values leave out spin–orbit coupling."], "caution": "The crystal's structure or ground state is in some doubt; see the notes after the results.", "values": {"formation_energy_with_its_atom_put_in_its_element_eV": null, "element_as": null, "change_of_net_moment_muB": null}, "structure": {"cell": {"a": 6.801, "b": 3.697, "c": 8.975}, "sites": [["Hf", "4c", 0.2262, 0.25, 0.1618], ["As", "4c", 0.0816, 0.25, 0.8522], ["As", "4c", 0.1183, 0.25, 0.4579]], "relaxed_in": "r²SCAN", "starting_structure": "a calculated one from the Materials Project"}, "ground_state": {"method": "r²SCAN", "program": "dft", "energy_above_hull_meV_per_atom": 0, "magnetic_order": "none"}, "notes_on_the_results": {"notes": ["Its energy isn't settled. It seems to shift the Fermi level of so small a supercell, which can make its energy far too high. In a supercell of 48 atoms that repeats every 10.0 Å, the calculation gave 3.90 eV for the vacancy, against hcp Hf (space group P6_3/mmc). A lone vacancy's energy in this crystal may be very different, so nothing here counts as a value. A learned potential (PET-OMat) gave DFT its first guess.", "The remaining notes are on the crystal's structure and ground state.", "Learned potentials relaxed some other structures of this formula and put them higher, and DFT didn't calculate them, so one may still be lower."]}, "run_times": {"this_property": ["The learned potential PET-OMat, relaxations of a supercell with a vacancy (47 atoms, 1 defect position): 23 s on 16 vCPUs (AMD EPYC).", "r²SCAN relaxation in a fixed cell, 2 runs (16 k-points, 5 steps): 47 s (48 atoms) and 56 s (47 atoms) on 16 vCPUs (Intel Xeon).", "r²SCAN single point, 3 runs: from 38 s (47 atoms, 16 k-points) to 5.0 min (47 atoms, 192 k-points) on 16 vCPUs (Intel Xeon), summing to 6.5 min.", "r²SCAN single point (12 atoms, 64 k-points): 22 s on 4 vCPUs (Intel Xeon).", "Together these used 2.3 vCPU-hours.", "Its runs, timed or not, include those on the perfect crystal, but not any shared ones behind its element's energy."]}}